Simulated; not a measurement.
{"step": "MoO2(NH3)Cl2* → MoO2(HCl)(NH2)Cl*", "face": "β-Mo₂N(001)", "about": "Part of a network of reactions for the thermal atomic layer deposition of Mo2N on itself. The slab was cut from the crystal at rev-vdW-DF2's lattice (a = 4.244, c = 7.987 Å), and is 10.3 Å thick, with its lowest 67% of atoms held and Mo and N outermost. In rev-vdW-DF2 it had the lowest surface energy of 12 endings with the film's own formula, of 8 low-index faces that aren't polar, each in its smallest cell. In rev-vdW-DF2's tests of this slab with Cl, CO and an adatom, a finer k-mesh than the energies' moved an energy of adsorption by up to 0.03 eV (1.3%), a wider cell (where the site was the same) by 0.01 eV (0.4%), and more held layers by 0.01 eV (0.6%), where the percentages are of those energies' mean size. In rev-vdW-DF2 3.5% of the bulk crystal's phonon modes are imaginary, down to 125i cm⁻¹, so it may distort, though this slab didn't. By that functional's static energies this ending would take up more N wherever the film is stable, so a lone fragment here binds to a face that would probably be partly covered. Vibrations are taken on a rigid slab, so by the reduced mass the stretch of a bond to one of its N, other than H's, can be a quarter or more too low. The film is taken to be this form of the crystal, though it may grow in another, or be amorphous.", "method": "Plane-wave PAW DFT in our DFT code. rev-vdW-DF2 made the structures and vibrations, from starts that learned potentials proposed, and r²SCAN+rVV10, optB88-vdW and RPBE are single points on those structures. optB88-vdW is close kin to rev-vdW-DF2, so their agreement shows little, and RPBE has no dispersion, so it binds large fragments too weakly. A star marks what is adsorbed. Each fragment is alone in its cell on a clean face, where a film that grows is crowded and rough. Energies are electronic, with no zero-point energy unless they say so. The slab is Mo72N36, with its lowest 72 atoms held, in a cell of 1.08 nm² by 27.5 Å, with a dipole correction. Its k-mesh is 2×2 shifted for structures and 3×3 shifted for energies, which are extrapolated from a Gaussian smearing of 0.2 eV. Each energy had a search for lower electronic states. rev-vdW-DF2's also tested for a magnet, and the other methods have spin only where it found one. Reactants and products are each at their lowest found, and apart, from runs that aren't among those timed here.", "search": "The learned potential PET-MAD began 36 scans and 80 guesses with the bonds half made, and refined the lowest.", "known_errors": ["Against 9 binding energies of H, O and small molecules on Ru, Rh and Ir, derived from measurements, the mean absolute error was 0.33 eV (29% of the mean size) in rev-vdW-DF2, 0.49 (43%) in r²SCAN+rVV10, 0.33 (29%) in optB88-vdW and 0.29 (25%) in RPBE. In rev-vdW-DF2, all of them were too strong. RPBE's error is mostly that of NH₃ and two alkanes, which it binds too weakly or not at all. In rev-vdW-DF2, 7 differences between them of over 0.2 eV (0.61 on average) were 25% off, and 100% had the right sign. So rev-vdW-DF2 missed our pass mark (0.2 eV and 25%, with differences under 50% off and 85% right in sign). Trends between faces are barely tested. No measured case had a halogen, a precursor or a large ligand, or was on Mo or a compound.", "In all 26 whole reactions that were checked against tabulated enthalpies (of metal halides, carbonyls and RuO₄), all four methods put the way from the gaseous precursor to the film too far uphill, by a mean 1.6 to 1.9 eV a molecule (47% to 57% of the mean size). Their spread doesn't show this error, and how it's shared among the steps is unknown.", "A random 162 steps were searched again on PET-MAD alone, about three times as hard and from another seed. In rev-vdW-DF2 its top was over 0.1 eV lower (about 14% of a typical barrier) in 24, and that much higher in 11. Only 10 of the lower ones were converged saddles that lead to the products, and those were at most 0.5 eV lower.", "As a test of the program alone, VASP made r²SCAN+rVV10 single points on the same structures for 1099 steps of smaller fragments without spin. Its barriers differed from our DFT code's by a mean 0.004 eV (0.6% of their mean size), and by at most 0.03."], "outcome": "Its barrier is unknown, which doesn't show that the step is slow. The search with the potential found no path from these reactants to these products.", "reaction_energy_eV": {"rev-vdW-DF2": 1.26, "r²SCAN+rVV10": 1.36, "optB88-vdW": 1.26, "RPBE": 1.23, "range": "0.13 eV, 10% of their mean size (0.10 eV without RPBE)", "signs": "agree"}, "run_times": ["a search for a fragment's poses with the learned potential PET-MAD (117 atoms): 1,621 s on 16 vCPUs (AMD EPYC).", "a search for a step's saddles with the learned potential PET-MAD (117 atoms): 2,299 s on 16 vCPUs (AMD EPYC)."]}